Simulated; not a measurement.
{"formula": "Pd3Zn5", "space_group": "Fmmm", "property": "Bader charges", "method": {"name": "r²SCAN, with Bader's analysis of the density", "program": "our DFT code", "known_error": "In our tests on over 100 crystals, our DFT code's and VASP's mean charges of an element differed by 0.01 e in the median, and by about 0.3 e at most, in perchlorates, where our DFT code's match a calculation with all the electrons."}, "notes": ["Sites are numbered by element in the order of the structure's list, and are given only where an element's atoms differ by 0.05 e or more.", "A Bader charge is not an oxidation state: in a salt it's usually smaller, and in an alloy it also counts how the atoms share the space.", "Our own script averages the atoms' charges, and gives any maximum of the density on a bond between two like atoms of a non-metal or metalloid to those atoms.", "Electrons between the atoms, as in an electride, count as an atom's unless the density has a maximum there."], "caution": "The crystal's structure or ground state is in some doubt; see the notes after the results.", "values": {"mean_charges_e": {"Pd": -0.53, "Zn": 0.32}, "charges_of_unlike_sites_e": {"Pd1": -0.58, "Pd2": -0.51, "Zn1": 0.22, "Zn2": 0.35}, "mean_basin_volumes_Å3": {"Pd": 17.0, "Zn": 12.1}}, "structure": {"cell": {"a": 5.585, "b": 7.29, "c": 10.978}, "sites": [["Pd", "4a", 0, 0, 0], ["Pd", "8i", 0, 0, 0.2573], ["Zn", "4b", 0, 0, 0.5], ["Zn", "16j", 0.25, 0.25, 0.1261]], "relaxed_in": "r²SCAN", "starting_structure": "a calculated one from the Alexandria database"}, "ground_state": {"method": "r²SCAN", "program": "our DFT code", "energy_above_hull_meV_per_atom": 36, "magnetic_order": "none"}, "notes_on_the_results": {"notes": ["The remaining notes are on the crystal's structure and ground state.", "Another structure of this formula, one from Alexandria in space group Cmmm, lies 17 meV per atom below the crystal."]}, "run_times": {"this_property": ["Our DFT code, r²SCAN single point with Bader charges (8 atoms, 972 k-points): 35 s on 4 vCPUs (AMD EPYC)."]}}